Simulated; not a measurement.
{"formula": "FeV2O6", "space_group": "C2/m", "property": "magnetic ground state among collinear orders", "method": {"name": "r²SCAN+U (U = 2.5 eV on Fe and 1 eV on V)", "program": "dft", "known_error": "On oxides and halides with a U in our tests, it told rightly whether a magnet has a net moment or is an antiferromagnet in 158 of 184, missed measured ordered moments by 0.3 μB on average, and gave an order to 10 of 11 that really have none. Its competing phases and elements may have used any of our builds. Put on one zero, their energies agreed within 0.13 meV per atom in nine of ten, but about one magnetic run in fifty ended in another state."}, "notes": ["The moments are spins alone, and a site's is that within a sphere whose radius is about 0.4 of its atom's shortest bond.", "In our tests on oxides, the gap in r²SCAN with a U missed measured ones by 0.5 eV on average, and was about as often too wide as too narrow."], "caution": "Some of these results are doubtful; see the notes after them.", "values": {"magnetic_order": "antiferromagnetic", "kind_of_order_is_decided_in_this_method": false, "net_moment_μB_per_formula_unit": 0.0, "site_moments_μB": {"Fe": [3.37, -3.37], "V": [0.08, -0.08]}, "list_of_orders": [{"order": "the ground state's order (spins opposed in none of the Fe–Fe pairs at 3.49 Å, none at 4.97 Å and all at 6.70 Å)", "energy_meV_per_magnetic_atom": -0.5}, {"order": "parallel spins", "energy_meV_per_magnetic_atom": 0}, {"order": "spins opposed in half of the Fe–Fe pairs at 3.49 Å, 1/4 at 4.97 Å and all at 6.70 Å", "energy_meV_per_magnetic_atom": 0.4}, {"order": "spins opposed in none of the Fe–Fe pairs at 3.49 Å, all at 4.97 Å and all at 6.70 Å", "energy_meV_per_magnetic_atom": 1.4}, {"order": "spins opposed in all of the Fe–Fe pairs at 3.49 Å, half at 4.97 Å and all at 6.70 Å", "energy_meV_per_magnetic_atom": 1.5}]}, "structure": {"cell": {"a": 9.301, "b": 3.493, "c": 6.697, "beta": 110.47}, "sites": [["Fe", "2a", 0, 0, 0], ["V", "4i", 0.1972, 0, 0.6591], ["O", "4i", 0.0396, 0, 0.7254], ["O", "4i", 0.305, 0, 0.4328], ["O", "4i", 0.3466, 0, 0.886]], "relaxed_in": "r²SCAN+U (U = 2.5 eV on Fe and 1 eV on V)", "starting_structure": "a calculated one from the Open Quantum Materials Database"}, "ground_state": {"method": "r²SCAN+U", "program": "dft", "energy_above_hull_meV_per_atom": 13}, "notes_on_the_results": {"notes": ["By their coarse meshes of k-points, the list's energies can be several meV off.", "The magnetic order is undecided, since the lowest states are too close to rank with confidence. One of them has a net moment of 4.0 μB per formula unit, and the values are for another. Spins are parallel out to 4.97 Å, and opposed in all of the Fe–Fe pairs at 6.70 Å and in all at 6.91 Å. The spins form alternating (001) layers, 6.3 Å apart.", "This is the lowest state found from nine collinear starts. The list's distances and energies, per Fe, are from rougher runs with fewer k-points, on the structure relaxed from parallel spins. With the full k-points, and relaxed only where that promised a gain, this state lies 0.4 meV per Fe below parallel spins. Relaxing this order promised next to no gain, so its structure is the one to which the parallel start relaxed. The list leaves out further states, from +1.5 up.", "The electrons with a U may settle in several states, and this is the lowest that a search found in this cell."]}}